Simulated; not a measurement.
{"formula": "SrGdAgS3", "space_group": "C2/m", "property": "band gap", "method": {"name": "HSE06, without phonons or spin–orbit coupling", "program": "dft", "known_error": "In our tests on 80 compounds of Cu or Ag, HSE06 missed the measured gap by 0.35 eV on average, and was usually too narrow."}, "notes": ["HSE06 with spin–orbit coupling isn't set up here for magnets.", "Coordinates of k are in the reciprocal axes of the conventional cell.", "The remaining notes are on the crystal's structure and ground state.", "r²SCAN can choose the wrong magnetic order, or give one to a crystal that really has none."], "structure": {"cell": {"a": 17.426, "b": 3.998, "c": 8.376, "beta": 103.72}, "sites": [["Ag", "4i", 0.021, 0, 0.7112], ["Sr", "4i", 0.3673, 0, 0.9294], ["Gd", "4i", 0.3356, 0, 0.4124], ["S", "2a", 0, 0, 0], ["S", "2d", 0, 0.5, 0.5], ["S", "4i", 0.172, 0, 0.3599], ["S", "4i", 0.1797, 0, 0.8221]], "relaxed_in": "r²SCAN", "starting_structure": "a calculated one from the Open Quantum Materials Database"}, "values": {"band_gap_eV": 1.78, "gap_type": "indirect, but nearly direct", "valence_top_at": "Γ", "conduction_bottom_at": "zone-boundary point k = (1, 0, 0)", "least_direct_gap_eV": 1.81, "least_direct_gap_at": "zone-boundary point k = (1, 0, 0)", "band_gap_with_spin_orbit_eV": null}, "ground_state": {"method": "r²SCAN", "program": "dft", "energy_above_hull_meV_per_atom": 0, "band_gap_eV": 1.2, "magnetic_order": "antiferromagnetic"}, "run_times": {"this_property": ["HSE06 single point with band energies (12 atoms, 36 k-points, bands at 2 k-points, spin-polarised): 65 s on 16 vCPUs (Intel Xeon)."]}}